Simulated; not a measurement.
{"formula": "CoIr2Se6", "space_group": "Pnnm", "property": "relaxed structure and formation energy", "method": {"name": "r²SCAN", "program": "dft", "known_error": "On compounds other than oxides and halides in our tests, it missed measured formation enthalpies by 0.06 eV per atom and volumes by 1.6% on average. Its competing phases and elements may have used any of our builds. Put on one zero, their energies agreed within 0.13 meV per atom in nine of ten, but about one magnetic run in fifty ended in another state."}, "notes": ["A learned potential took the relaxation's first steps, and DFT finished it. No distortion of lower symmetry was looked for, except any that an order of spins or orbitals brings, so the crystal may be unstable against one.", "The values with spin–orbit coupling rest on a further run, with no atom moved. All the others leave it out.", "The hull is built from a list of measured and predicted phases of these elements, in the same method. Most of those were relaxed by a learned potential and then loosely by DFT, which in a few left the potential's cell as it was.", "In our tests the cohesive energies of 22 transition metals missed by 0.4 eV per atom on average, and a compound carries its elements' errors in proportion.", "The states at the Fermi level are averaged over about 0.1 eV.", "A label such as Se1 counts that element's sites, in the structure's order.", "The formation energy is relative to ferromagnetic fcc Co (lower in r²SCAN than its usual form), fcc Ir and trigonal Se.", "Our list of phases has no other structure of this formula, so none was compared."], "structure": {"cell": {"a": 5.025, "b": 6.304, "c": 10.771}, "sites": [["Co", "2a", 0, 0, 0], ["Ir", "4f", 0, 0.5, 0.1785], ["Se", "4g", 0.2448, 0.3224, 0], ["Se", "8h", 0.2387, 0.3244, 0.3484]], "relaxed_in": "r²SCAN", "before_relaxation": {"source": "a calculated one from the Alexandria database", "space_group": "Pnnm", "cell": {"a": 5.022, "b": 6.367, "c": 10.862}, "sites": [["Co", "2a", 0, 0, 0], ["Ir", "4f", 0, 0.5, 0.179], ["Se", "4g", 0.2452, 0.3212, 0], ["Se", "8h", 0.2365, 0.3235, 0.3497]]}}, "values": {"formation_energy_eV_per_atom": -0.307, "energy_above_hull_meV_per_atom": 83, "cohesive_energy_eV_per_atom": 4.1, "band_gap_eV": 0.0, "states_at_fermi_level_per_eV_per_atom": 0.5, "unenhanced_sommerfeld_coefficient_mJ_per_K2_per_mol_of_atoms": 1.17, "density_g_per_cm3": 8.93, "volume_Å3_per_atom": 18.96, "magnetic_order": "none", "formation_energy_with_spin_orbit_eV_per_atom": -0.306, "band_gap_with_spin_orbit_eV": 0.0, "states_at_fermi_level_with_spin_orbit_per_eV_per_atom": 0.5, "dimensions_of_bonding": 3, "is_polar": false, "nearest_neighbours_Å": {"Co–Se": 2.37, "Ir–Se": 2.45}, "neighbours": {"Co": "6 Se (4 at 2.37 and 2 at 2.38 Å) [CoSe₆ octahedron, angles 84 to 96°]", "Ir": "6 Se (4 at 2.45 and 2 at 2.54 Å) [IrSe₆ octahedron, angles 79 to 102°]", "Se1": "1 Co at 2.38 Å and 2 Ir at 2.54 Å", "Se2": "1 Co at 2.37 Å and 2 Ir at 2.45 Å"}, "shortest_distances_of_other_pairs_Å": {"Co–Ir": 3.69, "Ir–Ir": 3.85}, "lowest_mixture_of_other_formulas": [{"formula": "IrSe2", "space_group": "Pnma", "share_of_atoms": 0.667, "formation_energy_eV_per_atom": -0.416, "structure_is_from": "the Materials Project"}, {"formula": "CoSe2", "space_group": "Pnnm", "share_of_atoms": 0.333, "formation_energy_eV_per_atom": -0.335, "structure_is_from": "the Materials Project"}], "energy_above_that_mixture_meV_per_atom": 83}, "notes_on_the_results": {"notes": ["Through its 6 Se, Co shares edges with 4 Ir, and corners with 4 Ir. Through its 6 Se, Ir shares edges with 2 Co and 1 Ir, and corners with 2 Co and 4 Ir (Ir–Se–Ir 123°).", "No lower state came from starting with parallel or opposed spins."]}, "run_times": {"relaxation_and_ground_state": ["The learned potential PET-OMat, first guess at the structure, which DFT may not use (18 atoms): 10 s on 4 vCPUs (Intel Xeon).", "r²SCAN single point, 3 runs (18 atoms): from 50 s (144 k-points, light settings) to 77 s (36 k-points, spin-polarised) on 4 vCPUs (Intel Xeon), summing to 3.4 min.", "r²SCAN single point, 13 runs: from 9 s (18 atoms, 140 k-points, spin-polarised, light settings) to 2.5 min (36 atoms, 72 k-points, spin-polarised, light settings) on 16 vCPUs, summing to 11 min.", "r²SCAN relaxation, 3 runs: from 21 s (18 atoms, 120 k-points, 7 steps) to 3.5 min (36 atoms, 60 k-points, spin-polarised, 9 steps) on 16 vCPUs (Intel Xeon), summing to 6.5 min.", "r²SCAN single point, 3 runs (spin-polarised, light settings): from 4.6 min (18 atoms, 120 k-points) to 9.0 min (36 atoms, 60 k-points) on 16 vCPUs (Intel Xeon), summing to 21 min.", "r²SCAN single point with band energies (18 atoms, 140 k-points, bands at 150 k-points): 15 s on 16 vCPUs (AMD EPYC).", "r²SCAN single point with density of states (18 atoms, 64 k-points, 512-point k-mesh for the density of states): 25 s on 16 vCPUs (Intel Xeon).", "r²SCAN+SOC single point with density of states (18 atoms, 64 k-points, 512-point k-mesh for the density of states): 95 s on 16 vCPUs (Intel Xeon).", "Together these used 11 vCPU-hours."]}}